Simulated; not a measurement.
{"fragment": "CH3CNHC", "formula": "C3H4N", "face": "Rh(111)", "about": "Part of a network of reactions for the thermal atomic layer deposition of Rh on itself. The slab was cut from the crystal at rev-vdW-DF2's lattice (a = 3.811 Å), and is 6.6 Å thick, with its lowest 50% of atoms held. In rev-vdW-DF2's tests of this slab with Cl, CO and an adatom, a finer k-mesh than the energies' moved an energy of adsorption by up to 0.01 eV (0.6%), a wider cell (where the site was the same) by 0.04 eV (2.1%), and more held layers by 0.06 eV (3.0%), where the percentages are of those energies' mean size. The clean slab has no moment in rev-vdW-DF2, but r²SCAN+rVV10 has a magnetic state that is 3 meV an atom lower, which isn't used.", "method": "Plane-wave PAW DFT. rev-vdW-DF2 made the structures and vibrations, from starts that learned potentials proposed, and r²SCAN+rVV10, optB88-vdW and RPBE are single points on those structures. optB88-vdW is close kin to rev-vdW-DF2, so their agreement shows little, and RPBE has no dispersion, so it binds large fragments too weakly. A star marks what is adsorbed. Each fragment is alone in its cell on a clean face, where a film that grows is crowded and rough. Energies are electronic, with no zero-point energy unless they say so. The slab is Rh64, with its lowest 32 atoms held, in a cell of 1.01 nm² by 25 Å, with a dipole correction. Its k-mesh is 2×2 shifted for structures and 3×3 shifted for energies, which are extrapolated from a Gaussian smearing of 0.2 eV. Each energy had a search for lower electronic states. rev-vdW-DF2's also tested for a magnet, and the other methods have spin only where it found one. Free molecules and solids were relaxed in rev-vdW-DF2 too, in cells and meshes of their own, and each method has one cutoff for them and the slab. Atoms count as bonded within 1.22 times the sum of their covalent radii plus 0.1 Å, and hollows of different stacking aren't told apart. Wavenumbers are with the slab held still, so by the reduced mass the stretch of a bond to one of its atoms is too low, by up to about half where that atom is much the lighter.", "search": "The learned potential PET-MAD relaxed 112 starts, which were made by docking it at random sites. It then tried 64 changes to the lowest. Another learned potential relaxed 144 more starts. DFT relaxed 5 of the proposed structures.", "known_errors": ["Against 9 binding energies of H, O and small molecules on Ru, Rh and Ir, derived from measurements, the mean absolute error was 0.33 eV (29% of the mean size) in rev-vdW-DF2, 0.49 (43%) in r²SCAN+rVV10, 0.33 (29%) in optB88-vdW and 0.29 (25%) in RPBE. In rev-vdW-DF2, all of them were too strong. RPBE's error is mostly that of NH₃ and two alkanes, which it binds too weakly or not at all. In rev-vdW-DF2, 7 differences between them of over 0.2 eV (0.61 on average) were 25% off, and 100% had the right sign. So rev-vdW-DF2 missed our pass mark (0.2 eV and 25%, with differences under 50% off and 85% right in sign). Trends between faces are barely tested. No measured case had a halogen, a precursor or a large ligand, or was on Mo or a compound.", "A random 75 early fragments were searched again, about three times as hard and from another seed. In rev-vdW-DF2 that found a state over 0.1 eV lower (3% of a mean formation energy) in 6 of them, by at most 0.8 eV. The larger ones among them had had about 50 to 65 starts on PET-MAD, where later ones have 112."], "first_starts_that_became_something_else_on_PET-MAD": {"CH3CNC* + H*": 2}, "formation_energy_eV": {"reaction": "3 CH4(g) + NH3(g) → CH3CNHC* + 5.5 H2(g)", "rev-vdW-DF2": 3.15, "r²SCAN+rVV10": 3.46, "optB88-vdW": 3.18, "RPBE": 4.5, "range": "1.35 eV, 38% of their mean size (0.31 eV without RPBE)", "signs": "agree"}, "in_rev-vdW-DF2": {"bonded": "C to 3 Rh; C to 1 Rh", "bonds_to_the_slab_Å": {"C1–Rh(s)": [1.97, 1.97, 2.01], "C4–Rh(s)": [1.94]}, "own_bonds_Å": {"C1–N2": 1.43, "N2–H3": 1.03, "N2–C4": 1.36, "C4–C5": 1.49, "C5–H6": 1.1, "C5–H7": 1.1, "C5–H8": 1.1}, "bader_charge_e": -0.18, "bader_charges_e": {"C1": 0.01, "N2": -1.11, "H3": 0.4, "C4": 0.39, "C5": 0.02, "H6": 0.05, "H7": -0.0, "H8": 0.05}, "work_function_eV": {"clean": 5.43, "with_it": 4.28}, "d_band_centre_of_the_bonded_atoms_when_clean_eV": -1.77, "largest_move_of_a_slab_atom_Å": 0.32, "wavenumbers_cm-1": "51 75 168 220 256 393 421 472 547 580 631 925 970 1025 1101 1214 1336 1370 1390 1423 2915 2993 3001 3338", "poses_and_their_eV_above_it_on_the_structures_mesh": [["C to 3 Rh; C to 1 Rh", 0.0], ["C to 3 Rh; C to 1 Rh", 0.03], ["C to 3 Rh; C to 2 Rh", 0.2], ["C to 3 Rh; N to 1 Rh; C to 2 Rh", 0.31]], "structure_Å": "C1 0.00 0.00 1.19; N2 -0.02 -0.84 2.34; H3 -0.04 -0.44 3.29; C4 -0.04 -2.18 2.13; C5 -0.08 -3.04 3.34; H6 0.76 -3.74 3.33; H7 -0.07 -2.46 4.28; H8 -1.00 -3.66 3.32; Rh(s) -1.45 -0.59 -0.01; Rh(s) 1.43 -0.60 -0.01; Rh(s) -0.01 1.74 0.19; Rh(s) -0.01 -2.88 0.32"}, "run_times": ["a search for a fragment's poses with the learned potential PET-MAD (72 atoms): 337 s on 16 vCPUs (AMD EPYC).", "relaxations with a learned potential, and not DFT (72 atoms): 30 s on one shared H100.", "rev-vdW-DF2 relaxation of a slab, 6 runs (64 to 72 atoms): 27 to 288 s each on 16 vCPUs (AMD EPYC, Intel Xeon).", "rev-vdW-DF2 single point on a slab, with a search for lower electronic states, 3 runs (64 to 72 atoms): 18 to 292 s each on 16 vCPUs (AMD EPYC).", "r²SCAN+rVV10 single point on a slab, with a search for lower electronic states, 2 runs (64 to 72 atoms): 101 to 175 s each on 16 vCPUs (AMD EPYC).", "optB88-vdW single point on a slab, with a search for lower electronic states, 2 runs (64 to 72 atoms): 40 to 68 s each on 16 vCPUs (AMD EPYC).", "RPBE single point on a slab, with a search for lower electronic states, 2 runs (64 to 72 atoms): 29 to 55 s each on 16 vCPUs (AMD EPYC).", "rev-vdW-DF2 force constants of an adsorbate by finite differences in the DFT code, 2 runs (72 atoms): 347 to 1,064 s each on 16 vCPUs (AMD EPYC, Intel Xeon)."]}